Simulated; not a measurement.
{"formula": "Sc13Ga2", "space_group": "P-1", "property": "orbital make-up of the electronic states", "method": {"name": "r²SCAN, with Löwdin's projections of the states", "program": "our DFT code", "known_error": "In our tests on 61 crystals, our DFT code and VASP agreed within 0.05 eV on a centre and 1 point on a share nine times in ten, but another choice of orbitals often changes a share by 10 to 60% of itself, and typically moves a centre by 0.1 eV, or by 0.3 for an early metal's d and 0.7 for a metal's p."}, "notes": ["Our DFT code projects the states on free atoms' orbitals, made orthogonal by Löwdin's method, and our own script averages over energy, so counts and shares are approximate.", "A shell's centre is the mean energy of the middle 80% of its filled states, over all its element's atoms, and its marks are the means around their 10% and 90% points. Its count includes its share of the bonds, so a formally empty shell has one too.", "Energies are from the Fermi level, and states are counted down to −17 eV. A shell may have gaps between its marks, so its centre is a mean and needn't be a level. Weight in a distant band can pull a mark far out, and the centre too.", "Densities of states are of both spins, and are converged to about 5%, except beside narrow peaks and in dips. Those at the Fermi level are averaged over about 0.1 eV, so beside a steep edge they take in its tail.", "The rest of the states lies in shells that aren't named, such as most elements' outer s, or in no orbital, as between the atoms. Most metals' empty p shells aren't projected on, so their neighbours' counts and shares take in part of that weight.", "The d shell of Sc is wide enough to take in part of the neighbours' states, so its weight in the filled states and at the Fermi level can be too high."], "caution": "The crystal's structure or ground state is in some doubt; see the notes after the results.", "structure": {"cell": {"a": 6.103, "b": 7.802, "c": 8.349, "alpha": 63.91, "beta": 89.32, "gamma": 79.74}, "sites": [["Sc", "1a", 0, 0, 0], ["Sc", "2i", 0.0369, 0.5039, 0.6999], ["Sc", "2i", 0.2311, 0.0076, 0.5768], ["Sc", "2i", 0.2539, 0.2036, 0.1595], ["Sc", "2i", 0.2755, 0.6457, 0.9653], ["Sc", "2i", 0.4415, 0.1709, 0.8191], ["Sc", "2i", 0.4756, 0.3952, 0.383], ["Ga", "2i", 0.1609, 0.7765, 0.3557]], "relaxed_in": "r²SCAN", "starting_structure": "a calculated one from the Alexandria database"}, "values": {"filled_shells": {"Sc 3d": {"electrons_per_atom": 1.8, "centre_eV": -0.89, "lower_mark_eV": -2.4, "upper_mark_eV": -0.2}, "Ga 4s": {"electrons_per_atom": 1.3, "centre_eV": -6.45, "lower_mark_eV": -7.1, "upper_mark_eV": -3.6}, "Ga 4p": {"electrons_per_atom": 2.9, "centre_eV": -1.99, "lower_mark_eV": -3.5, "upper_mark_eV": -0.6}}, "states_at_the_fermi_level_per_eV_per_atom": 0.98, "mean_states_per_eV_per_atom_in_ranges_from_the_fermi_level": {"−1.5 to 0 eV": 1.11, "−0.3 to 0 eV": 1.13, "0 to 0.3 eV": 1.02, "0 to 1.5 eV": 1.35}, "shares_at_the_fermi_level_percent": {"Sc 3d": 84, "Ga 4p": 4, "the rest": 12}, "states_at_the_fermi_level_per_eV_per_atom_of_its_element": {"Sc 3d": 0.96, "Ga 4s": 0.021, "Ga 4p": 0.27}}, "ground_state": {"method": "r²SCAN", "program": "our DFT code", "energy_above_hull_meV_per_atom": 104, "magnetic_order": "ferrimagnetic", "kind_of_order_is_decided_in_this_method": false}, "notes_on_the_results": {"notes": ["Within 1.5 eV of the Fermi level the density of states, per eV and atom and averaged over about 0.1 eV, is highest (1.62) at +1.10 eV. Within 1.5 eV of the Fermi level it is lowest (0.63) at the lower end of that range.", "The remaining notes are on the crystal's structure and ground state.", "The magnetic order is undecided, since the lowest states are too close to rank with confidence. DFT often gives a metal weak moments that the real one lacks, so this one's may not be real."]}, "run_times": {"this_property": ["Our DFT code, r²SCAN single point with density of states (15 atoms, 150 k-points, 990-point k-mesh for the density of states, spin-polarised): 7.3 min on 16 vCPUs (AMD EPYC)."]}}